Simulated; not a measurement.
{"molecule": "SiH3(CH2tBu)", "what": "How (neopentyl)silane ionises, takes up an electron and breaks into ions, in the gas", "formula": "C5H14Si", "ligands": {"CH2tBu": "neopentyl"}, "about": "Each species is calculated as one molecule in vacuum, in its lowest form found. Molecules are chosen to fill series, and some have never been made.", "series": ["The ions of Si(CH2tBu)X3, in the gas", "The ions of SiH3X, in the gas", "Ions by the loss of X from Si(CH2tBu)X3, in the gas", "Ions by the loss of H from SiH3X, in the gas", "Ions by the loss of CH2tBu from Si(CH2tBu)X3, in the gas", "Ions by the loss of X from SiH3X, in the gas"], "method": {"program": "PySCF 2.15.1, with density fitting. Our own code converges most of its orbitals, by direct minimisation, moves the atoms, and does some of its sums in a faster order.", "structures": "Relaxed in ωB97X-D3(BJ) and def2-TZVP (def2-SVP on C and H past 12 atoms), with core potentials beyond Kr, and with diffuse s and p functions for an anion. Differences of its forces gave the harmonic vibrations. Hirshfeld's charges and spins rest on spherical, spin-restricted Hartree–Fock atoms in their ground configurations, with fractional fillings.", "search": "A neutral's shapes, conformers and spins were searched with the learned potential OrbMol-v2, and then with DFT. Each ion was relaxed in its likely spins, first in def2-SVP, from the neutral's structure, from forms that the potential proposed and, with up to 8 atoms, from stretched and bent ones. It's the lowest form that any start reached, even if its bonds changed. Other isomers weren't searched for, and may lie lower.", "energies": "Differences of single points on those structures, with all electrons and scalar relativity (X2C), in x2c-TZVPPall with diffuse s, p and d functions (on H, x2c-TZVPall with a diffuse s). Each electronic state is the lowest found in ωB97X-D3(BJ), and the other methods start from it. Open shells are unrestricted, and so is a singlet where that was found to lower it. The main method is ωB97M-V, whose VV10 term is added after convergence, and B2GP-PLYP is a double hybrid. Each species has the spin that is lowest in ωB97M-V, unless all three other functionals put another lower. PBE0, and r²SCAN more so, tend to spread a hole or an extra electron too widely, which makes such ions too stable. An anion counts only if it holds its electron, in ωB97M-V and at its own structure, since the energy of one that doesn't depends on the basis.", "CCSD(T)": "On BHandHLYP's determinant of the same state, in x2c-QZVPPall with diffuse s to f functions (on H, x2c-TZVPPall with diffuse s and p). The empty orbitals are cut to the natural ones with fillings over about 10⁻⁴, and MP2 adds the rest. The valence is correlated, with the outer core of groups 1 to 12 and the filled d shell of groups 13 and 14. It isn't extrapolated to a complete basis.", "shared_terms": "Every method's value includes the same spin–orbit shift, from two-component X2C with Boettger's screening, in a split-valence basis, with 30% exact and 70% non-collinear Slater exchange, whose spin part is scaled where a transition metal's spin would otherwise change. In tests that scaling itself lowered a state by up to 0.14 eV (2% of an ionisation energy), and which states had it isn't recorded. The shift can also miss much of a degenerate level's lowering, which matters most in small radicals of heavy metals. Adiabatic values and thresholds are for 0 K, with the same unscaled zero-point energies. Vertical ones have none. An affinity is positive where the anion lies below the neutral.", "neutrals_whose_search_was_refined_in_PBE0-D3(BJ)_in_dft": ["SiH3(CH2tBu)", "SiH3", "CH2tBu"]}, "checks_against_measurements": ["On 58 measured vertical ionisation energies of main-group molecules (all closed-shell, and mostly halides, hydrides and organics), ωB97M-V is off by a mean of 0.14 eV (1.3%), which passes the limit of 3% that was set beforehand, as do its trends. It had no case like this one, so this counts as unchecked.", "On 34 measured adiabatic ionisation energies of main-group molecules (mostly small hydrides, halides and alkyls, and none of Ga, In, Sn or Zn), ωB97M-V is off by a mean of 0.16 eV (1.6%), which passes the limit of 3% that was set beforehand, as do its trends. It had no case like this one, so this counts as unchecked.", "On 16 measured thresholds of dissociative ionisation (of halomethanes, three hydrides and three carbonyls), ωB97M-V is off by a mean of 0.25 eV (2.1%), which passes the limit of 3% that was set beforehand, as do its trends. It had no case like this one, so this counts as unchecked.", "Vertical affinities and the other thresholds have no check of their own."], "check_of_the_search": "120 of these molecules, of up to 25 atoms, were drawn at random and calculated again from other starts, with twice the search. Of 63 main-group ones, 59 kept their ionisation energies and adiabatic affinity within 0.05 eV (about 0.5% of an ionisation energy), and in 1 a value changed by over 0.2 eV or only one search found the ion. Of 57 with a transition metal, 54 kept their ionisation energies and adiabatic affinity within 0.05 eV (about 0.5% of an ionisation energy), and in none a value changed by over 0.2 eV or only one search found the ion.", "check_in_a_second_code": "Psi4 1.11 repeated ωB97M-V's single points for 56 small molecules drawn at random, from its own first guess and with no search for the electronic state. Of 99 adiabatic ionisation energies and affinities, 88 agree within 0.02 eV (about 0.2% of an ionisation energy, or 1% of an affinity), and 9 differ by over 0.1 eV. In 8 of those Psi4's total energies are the higher, as they would be if it stopped in a higher state. The median difference is 0.3 meV. ", "ionisation": {"vertical_ionisation_energy": {"eV": {"ωB97M-V": 10.42, "PBE0-D3(BJ)": 10.16, "r²SCAN-D4": 9.99, "B2GP-PLYP-D3(BJ)": 10.39, "CCSD(T)": 10.56}, "agreement": "They agree on its sign, and span 0.57 eV (5% of ωB97M-V's).", "of_which_eV": {"spin–orbit": 0.0}}, "adiabatic_ionisation_energy": {"eV": {"ωB97M-V": 9.43, "PBE0-D3(BJ)": 9.25, "r²SCAN-D4": 9.14, "B2GP-PLYP-D3(BJ)": 9.38, "CCSD(T)": 9.55}, "agreement": "They agree on its sign, and span 0.41 eV (4% of ωB97M-V's).", "of_which_eV": {"zero-point": -0.07, "spin–orbit": 0.0}}, "the_ion's_relaxation_from_the_neutral's_structure_in_ωB97M-V_eV": -0.92, "the_orbital_that_is_emptied_in_ωB97M-V": {"percent_on": {"C 2p": 64, "H 1s": 16, "Si 3p": 16}, "rms_radius_Å": 2.0, "without_that_electron_it_is_a": "doublet"}}, "attachment": {"notes": ["At the neutral's structure, SiH3(CH2tBu)⁻ isn't bound in these calculations, so no vertical affinity is given.", "No form of SiH3(CH2tBu)⁻ was found that holds its electron and lies less than 1 eV above SiH3(CH2tBu), in ωB97X-D3(BJ) and without zero-point energy."]}, "breaking": {"a_threshold_is": "The least energy that an electron has to bring, for two parts at rest in their lowest forms. An ion can appear later than that, since no barrier or rate of breaking is calculated, and attachment happens only at the molecule's resonances, which aren't calculated either. A negative threshold means that the step gives out energy. To break a bond into neutrals or an ion pair, an electron usually has to excite the molecule first, which can take several eV more than the energy given. Only the breaks that are listed were calculated, and another, such as one within a ligand or the loss of H2 or HX, may need less.", "breaks": [{"parts": [{"species": "SiH2(CH2tBu)", "name": "dihydrido(neopentyl)silicon", "spins": {"SiH2(CH2tBu)": "doublet", "SiH2(CH2tBu)⁺": "singlet", "SiH2(CH2tBu)⁻": "singlet"}, "in_ωB97M-V_eV": {"adiabatic ionisation energy": 6.6, "adiabatic electron affinity": 1.32}}, {"species": "H", "name": "hydrogen atom", "spins": {"H": "doublet", "H⁺": "singlet", "H⁻": "singlet"}, "in_ωB97M-V_eV": {"adiabatic ionisation energy": 13.45, "adiabatic electron affinity": 0.76}}], "thresholds": [{"bond dissociation energy at 0 K": "SiH3(CH2tBu) → SiH2(CH2tBu) + H", "eV": {"ωB97M-V": 3.94, "PBE0-D3(BJ)": 3.7, "r²SCAN-D4": 3.71, "B2GP-PLYP-D3(BJ)": 3.82, "CCSD(T)": 3.91}, "agreement": "They agree on its sign, and span 0.24 eV (6% of ωB97M-V's).", "of_which_eV": {"zero-point": -0.27, "spin–orbit": 0.0}}, {"dissociative ionisation": "e⁻ + SiH3(CH2tBu) → SiH2(CH2tBu)⁺ + H + 2 e⁻", "eV": {"ωB97M-V": 10.55, "PBE0-D3(BJ)": 10.45, "r²SCAN-D4": 10.56, "B2GP-PLYP-D3(BJ)": 10.55, "CCSD(T)": 10.7}, "agreement": "They agree on its sign, and span 0.25 eV (2% of ωB97M-V's).", "of_which_eV": {"zero-point": -0.23, "spin–orbit": 0.0}, "dissociation_energy_of_SiH3(CH2tBu)⁺_into_these_in_ωB97M-V_eV": 1.11}, {"dissociative ionisation": "e⁻ + SiH3(CH2tBu) → SiH2(CH2tBu) + H⁺ + 2 e⁻", "eV": {"ωB97M-V": 17.4, "PBE0-D3(BJ)": 17.34, "r²SCAN-D4": 17.31, "B2GP-PLYP-D3(BJ)": 17.4, "CCSD(T)": 17.52}, "agreement": "They agree on its sign, and span 0.21 eV (1% of ωB97M-V's).", "of_which_eV": {"zero-point": -0.27, "spin–orbit": 0.0}, "dissociation_energy_of_SiH3(CH2tBu)⁺_into_these_in_ωB97M-V_eV": 7.96}, {"dissociative attachment": "e⁻ + SiH3(CH2tBu) → SiH2(CH2tBu)⁻ + H", "eV": {"ωB97M-V": 2.62, "PBE0-D3(BJ)": 2.56, "r²SCAN-D4": 2.59, "B2GP-PLYP-D3(BJ)": 2.69, "CCSD(T)": 2.64}, "agreement": "They agree on its sign, and span 0.13 eV (5% of ωB97M-V's).", "of_which_eV": {"zero-point": -0.32, "spin–orbit": 0.0}}, {"dissociative attachment": "e⁻ + SiH3(CH2tBu) → SiH2(CH2tBu) + H⁻", "eV": {"ωB97M-V": 3.18, "PBE0-D3(BJ)": 3.11, "r²SCAN-D4": 3.03, "B2GP-PLYP-D3(BJ)": 3.31, "CCSD(T)": 3.19}, "agreement": "They agree on its sign, and span 0.28 eV (9% of ωB97M-V's).", "of_which_eV": {"zero-point": -0.27, "spin–orbit": 0.0}}, {"ion pair": "e⁻ + SiH3(CH2tBu) → SiH2(CH2tBu)⁺ + H⁻ + e⁻", "eV": {"ωB97M-V": 9.78, "PBE0-D3(BJ)": 9.87, "r²SCAN-D4": 9.88, "B2GP-PLYP-D3(BJ)": 10.04, "CCSD(T)": 9.97}, "agreement": "They agree on its sign, and span 0.26 eV (3% of ωB97M-V's).", "of_which_eV": {"zero-point": -0.23, "spin–orbit": 0.0}}]}, {"parts": [{"species": "SiH3", "name": "silyl radical", "spins": {"SiH3": "doublet", "SiH3⁺": "singlet", "SiH3⁻": "singlet"}, "in_ωB97M-V_eV": {"adiabatic ionisation energy": 7.97, "adiabatic electron affinity": 1.45}}, {"species": "CH2tBu", "name": "neopentyl radical", "spins": {"CH2tBu": "doublet", "CH2tBu⁺": "singlet", "CH2tBu⁻": "singlet"}, "in_ωB97M-V_eV": {"adiabatic ionisation energy, to CH2tBu⁺ (rearranged)": 6.37, "adiabatic electron affinity": 0.12}, "notes": ["CH2tBu⁺ has 1 stretched or broken C–C bond (2.40 Å) and 1 new C–C contact at a bonding distance (1.57 Å)."]}], "thresholds": [{"bond dissociation energy at 0 K": "SiH3(CH2tBu) → SiH3 + CH2tBu", "eV": {"ωB97M-V": 3.68, "PBE0-D3(BJ)": 3.47, "r²SCAN-D4": 3.28, "B2GP-PLYP-D3(BJ)": 3.56, "CCSD(T)": 3.62}, "agreement": "They agree on its sign, and span 0.40 eV (11% of ωB97M-V's).", "of_which_eV": {"zero-point": -0.25, "spin–orbit": 0.0}}, {"dissociative ionisation": "e⁻ + SiH3(CH2tBu) → SiH3⁺ + CH2tBu + 2 e⁻", "eV": {"ωB97M-V": 11.65, "PBE0-D3(BJ)": 11.69, "r²SCAN-D4": 11.62, "B2GP-PLYP-D3(BJ)": 11.57, "CCSD(T)": 11.71}, "agreement": "They agree on its sign, and span 0.14 eV (1% of ωB97M-V's).", "of_which_eV": {"zero-point": -0.22, "spin–orbit": 0.0}, "dissociation_energy_of_SiH3(CH2tBu)⁺_into_these_in_ωB97M-V_eV": 2.22}, {"dissociative ionisation": "e⁻ + SiH3(CH2tBu) → SiH3 + CH2tBu⁺ (rearranged) + 2 e⁻", "eV": {"ωB97M-V": 10.04, "PBE0-D3(BJ)": 9.89, "r²SCAN-D4": 9.75, "B2GP-PLYP-D3(BJ)": 10.01, "CCSD(T)": 10.22}, "agreement": "They agree on its sign, and span 0.47 eV (5% of ωB97M-V's).", "of_which_eV": {"zero-point": -0.2, "spin–orbit": 0.0}, "dissociation_energy_of_SiH3(CH2tBu)⁺_into_these_in_ωB97M-V_eV": 0.61}, {"dissociative attachment": "e⁻ + SiH3(CH2tBu) → SiH3⁻ + CH2tBu", "eV": {"ωB97M-V": 2.23, "PBE0-D3(BJ)": 2.15, "r²SCAN-D4": 2.01, "B2GP-PLYP-D3(BJ)": 2.31, "CCSD(T)": 2.24}, "agreement": "They agree on its sign, and span 0.30 eV (13% of ωB97M-V's).", "of_which_eV": {"zero-point": -0.3, "spin–orbit": 0.0}}, {"dissociative attachment": "e⁻ + SiH3(CH2tBu) → SiH3 + CH2tBu⁻", "eV": {"ωB97M-V": 3.56, "PBE0-D3(BJ)": 3.51, "r²SCAN-D4": 3.33, "B2GP-PLYP-D3(BJ)": 3.53, "CCSD(T)": 3.46}, "agreement": "They agree on its sign, and span 0.23 eV (6% of ωB97M-V's).", "of_which_eV": {"zero-point": -0.29, "spin–orbit": 0.0}}, {"ion pair": "e⁻ + SiH3(CH2tBu) → SiH3⁻ + CH2tBu⁺ (rearranged) + e⁻", "eV": {"ωB97M-V": 8.6, "PBE0-D3(BJ)": 8.57, "r²SCAN-D4": 8.48, "B2GP-PLYP-D3(BJ)": 8.77, "CCSD(T)": 8.85}, "agreement": "They agree on its sign, and span 0.37 eV (4% of ωB97M-V's).", "of_which_eV": {"zero-point": -0.25, "spin–orbit": 0.0}}]}], "notes": ["In ωB97M-V the lowest dissociative ionisation here is e⁻ + SiH3(CH2tBu) → SiH3 + CH2tBu⁺ (rearranged) + 2 e⁻, at 10.04 eV. It's the lowest in the other methods too.", "Of the thresholds given, the lowest whose ion keeps its own bonds is e⁻ + SiH3(CH2tBu) → SiH2(CH2tBu)⁺ + H + 2 e⁻, at 10.55 eV.", "In ωB97M-V the lowest dissociative attachment here is e⁻ + SiH3(CH2tBu) → SiH3⁻ + CH2tBu, at 2.23 eV. It's the lowest in the other methods too."]}, "structures": [{"species": "SiH3(CH2tBu)", "spin": "singlet", "in_ωB97X-D3(BJ)": {"parts": [{"part": "Si", "count": 1, "Hirshfeld_charge_e": 0.29}, {"part": "H", "count": 3, "distances_Å": {"Si–H": 1.489}, "Hirshfeld_charge_e": -0.08}, {"part": "CH2tBu", "count": 1, "distances_Å": {"Si–C": 1.878}, "Hirshfeld_charge_e": -0.05}], "angles_degrees": {"C–Si–H": [108, 112, 113], "H–Si–H": [108]}, "zero_point_energy_eV": 4.785, "atoms_Å": "Si 0.000 0.000 0.000; H 0.130 -1.475 0.159; H -0.310 0.278 -1.428; H -1.160 0.448 0.817; C 1.327 2.940 -0.783; C 1.698 2.342 0.583; C 0.751 2.896 1.658; C 3.139 2.746 0.932; C 1.613 0.799 0.537; H 1.960 2.524 -1.584; H 0.276 2.733 -1.044; H 1.460 4.034 -0.779; H 0.988 2.474 2.649; H 0.840 3.992 1.727; H -0.301 2.658 1.434; H 3.441 2.325 1.905; H 3.848 2.380 0.171; H 3.241 3.842 0.991; H 2.391 0.411 -0.146; H 1.863 0.390 1.532"}}, {"species": "SiH3(CH2tBu)⁺", "spin": "doublet", "⟨S²⟩_in_ωB97M-V": 0.75, "starts_relaxed": {"by the learned potential": 24, "by DFT": 2}, "in_ωB97X-D3(BJ)": {"parts": [{"part": "Si", "count": 1, "Hirshfeld_charge_e": 0.48, "Hirshfeld_spin": 0.21}, {"part": "H", "count": 3, "distances_Å": {"Si–H": 1.473}, "Hirshfeld_charge_e": -0.03, "Hirshfeld_spin": 0.01}, {"part": "CH2tBu", "count": 1, "distances_Å": {"Si–C": 2.05}, "Hirshfeld_charge_e": 0.6, "Hirshfeld_spin": 0.74}], "angles_degrees": {"C–Si–H": [100, 104, 105], "H–Si–H": [115]}, "zero_point_energy_eV": 4.714, "atoms_Å": "Si 0.000 0.000 0.000; H 1.150 -0.915 -0.097; H -1.019 -0.376 0.999; H -0.535 0.480 -1.286; C 1.487 2.705 -1.319; C 1.876 2.203 0.069; C 2.159 3.503 1.012; C 3.135 1.342 0.061; C 0.753 1.681 0.900; H 2.294 3.324 -1.737; H 1.339 1.861 -2.010; H 0.565 3.306 -1.297; H 2.461 3.214 2.027; H 3.005 3.978 0.489; H 1.301 4.186 1.035; H 3.393 0.980 1.068; H 3.985 1.920 -0.327; H 3.008 0.472 -0.602; H -0.172 2.280 0.923; H 1.016 1.266 1.886"}}], "run_times": ["ωB97X-D3(BJ) relaxations of a neutral species, with its vibrations, and its single points in four functionals and with spin–orbit coupling, and its ions at that structure, its Hartree–Fock orbitals and its dipole in small fields, in PySCF, 2 runs (19 to 20 atoms): 472 to 685 s each on 8 vCPUs (AMD EPYC).", "CCSD(T) in a quadruple-zeta basis, in PySCF, 9 runs (19 to 20 atoms): 280 to 2,399 s each on 16 vCPUs (AMD EPYC, Intel Xeon).", "search over the ions' shapes, conformers and spins, with the learned potential OrbMol-v2, 4 runs (4 to 20 atoms): 14 to 210 s each on 4 vCPUs (AMD EPYC, Intel Xeon).", "ωB97X-D3(BJ) relaxations of a cation, with its vibrations, and its single points in four functionals and with spin–orbit coupling, in PySCF, 2 runs (19 to 20 atoms): 297 to 489 s each on 8 vCPUs (AMD EPYC).", "ωB97X-D3(BJ) relaxations of an anion, in PySCF (20 atoms): 247 s on 8 vCPUs (AMD EPYC).", "search over shapes, conformers and spins, with the learned potential OrbMol-v2 (19 atoms): 45 s on 4 vCPUs (AMD EPYC).", "ωB97X-D3(BJ) relaxations of an anion, with its vibrations, and its single points in four functionals and with spin–orbit coupling, in PySCF (19 atoms): 336 s on 8 vCPUs (AMD EPYC).", "ωB97X-D3(BJ) relaxations of a neutral species, with its vibrations, and its single points in four functionals and with spin–orbit coupling, and its ions at that structure, its Hartree–Fock orbitals and its dipole in small fields, in PySCF, 3 runs (1 to 16 atoms): 6 to 777 s each on 4 vCPUs (AMD EPYC, Intel Xeon).", "CCSD(T) in a quadruple-zeta basis, in PySCF, 6 runs (1 to 4 atoms): 4 to 25 s each on 4 vCPUs (AMD EPYC).", "ωB97X-D3(BJ) relaxations of a cation, with its vibrations, and its single points in four functionals and with spin–orbit coupling, in PySCF, 3 runs (1 to 16 atoms): 4 to 283 s each on 4 vCPUs (AMD EPYC).", "ωB97X-D3(BJ) relaxations of an anion, with its vibrations, and its single points in four functionals and with spin–orbit coupling, in PySCF, 3 runs (1 to 16 atoms): 4 to 432 s each on 4 vCPUs (AMD EPYC).", "CCSD(T) in a quadruple-zeta basis, in PySCF, 5 runs (16 atoms): 168 to 752 s each on 8 vCPUs (AMD EPYC, Intel Xeon)."]}